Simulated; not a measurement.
{"formula": "Au5ZnGa", "space_group": "Cmcm", "property": "band gap", "method": {"name": "HSE06, without phonons or spin–orbit coupling", "program": "dft", "known_error": "In our tests HSE06 closed several narrow gaps, of up to 0.3 eV, and an optical one of 0.75 eV. A zero can also be false where the real crystal has a lower symmetry."}, "values": {"band_gap_eV": 0.0, "band_gap_with_spin_orbit_eV": null}, "structure": {"cell": {"a": 7.464, "b": 5.947, "c": 10.927}, "sites": [["Au", "4c", 0, 0.0334, 0.25], ["Au", "16h", 0.1946, 0.3613, 0.1082], ["Zn", "4a", 0, 0, 0], ["Ga", "4c", 0, 0.6175, 0.25]], "relaxed_in": "r²SCAN", "starting_structure": "a calculated one from the Alexandria database"}, "ground_state": {"method": "r²SCAN", "program": "dft", "energy_above_hull_meV_per_atom": 23, "band_gap_eV": 0.0, "band_gap_with_spin_orbit_eV": 0.0, "magnetic_order": "none"}, "notes_on_the_results": {"notes": ["HSE06 with spin–orbit coupling wasn't run, since so plain a metal would have no gap with it either."]}, "run_times": {"this_property": ["HSE06 single point with band energies (14 atoms, 72 k-points, bands at 5 k-points): 43 s on 16 vCPUs (AMD EPYC)."]}}